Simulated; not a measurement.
{"formula": "C4H14Cl2N2OV", "space_group": "C2/c", "property": "magnetic ground state among collinear orders", "method": {"name": "r²SCAN+rVV10", "program": "dft", "known_error": "On insulators without a U in our tests, it told rightly whether a magnet has a net moment or is an antiferromagnet in 124 of 135, missed measured ordered moments by 0.4 μB on average, and gave an order to 9 of 22 that really have none. Its competing phases and elements may have used any of our builds. Put on one zero, their energies agreed within 0.13 meV per atom in nine of ten, but about one magnetic run in fifty ended in another state."}, "notes": ["The moments are spins alone, and a site's is that within a sphere whose radius is about 0.4 of its atom's shortest bond.", "Without a U, the gap in r²SCAN+rVV10 of a compound with moments on an open d shell can be several times too narrow."], "caution": "Some of these results are doubtful; see the notes after them.", "structure": {"cell": {"a": 16.529, "b": 9.438, "c": 6.486, "beta": 113}, "sites": [["N", "8f", 0.097, 0.2094, 0.1127], ["H", "8f", 0.0648, 0.4226, 0.0218], ["H", "8f", 0.0649, 0.1786, 0.9498], ["H", "8f", 0.1541, 0.0072, 0.1941], ["H", "8f", 0.1527, 0.3965, 0.2853], ["H", "8f", 0.1695, 0.3702, 0.0328], ["H", "8f", 0.2196, 0.1345, 0.1254], ["H", "8f", 0.2093, 0.144, 0.3871], ["V", "4e", 0, 0.172, 0.25], ["C", "8f", 0.1227, 0.359, 0.1131], ["C", "8f", 0.1749, 0.1175, 0.2107], ["O", "4e", 0, 0.0041, 0.25], ["Cl", "8f", 0.0973, 0.2656, 0.5818]], "relaxed_in": "r²SCAN+rVV10", "starting_structure": "a measured one from the Crystallography Open Database"}, "values": {"magnetic_order": "ferromagnetic", "kind_of_order_is_decided_in_this_method": false, "net_moment_μB_per_formula_unit": 1.0, "magnetisation_T": 0.05, "site_moments_μB": {"V": 0.67, "O": -0.1}, "list_of_orders": [{"order": "spins opposed in half of the V–V pairs at 4.59 Å, half at 6.99 Å and all at 7.75 Å", "energy_meV_per_magnetic_atom": -0.5}, {"order": "spins opposed in half of the V–V pairs at 4.59 Å, half at 6.99 Å and half at 7.75 Å", "energy_meV_per_magnetic_atom": -0.5}, {"order": "spins opposed in half of the V–V pairs at 4.59 Å, half at 6.99 Å and none at 7.75 Å", "energy_meV_per_magnetic_atom": -0.5}, {"order": "spins opposed in none of the V–V pairs at 4.59 Å, none at 6.99 Å and all at 7.75 Å", "energy_meV_per_magnetic_atom": 0.0}, {"order": "parallel spins", "energy_meV_per_magnetic_atom": 0}, {"order": "spins opposed in all of the V–V pairs at 4.59 Å, all at 6.99 Å and all at 7.75 Å", "energy_meV_per_magnetic_atom": 0.2}]}, "ground_state": {"method": "r²SCAN+rVV10", "program": "dft", "energy_above_hull_meV_per_atom": 117}, "notes_on_the_results": {"notes": ["By their coarse meshes of k-points, the list's energies can be several meV off.", "The lowest orders that were compared lie within 1 meV per magnetic atom of each other, so in this method the crystal would order only below about 10 K, if at all, unless other pairs of spins couple more strongly.", "Its volume ends 5% smaller than in the measured structure from which it began. The calculation leaves out thermal and zero-point expansion.", "The magnetic order is undecided, since the lowest states are too close to rank with confidence. One of them has opposed spins and no net moment, and the values are for another.", "No state is clearly lower than this one, of those found from ten collinear starts. The list's distances and energies, per V, are from rougher runs with fewer k-points, on the structure relaxed from parallel spins. With the full k-points, and relaxed only where that promised a gain, the best other state lies 0.5 meV per V lower. That is so slight that parallel spins are shown by convention. The gap depends on the order: in r²SCAN+rVV10 and on the same k-points, another state, with opposed spins and no net moment, has a gap that is 0.12 eV wider. The list leaves out further states, from 0.0 up."]}}